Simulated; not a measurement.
{"series": "water at one passivated site (at H116, a dangling bond on Si, backed by two Ge and one Si) in a stack of HfO₂/SiO₂ on Si₀.₇₅Ge₀.₂₅(001), by the passivant", "what_changes": "the passivant", "about": "These values are gathered from the members' own records, and the series may have further members that aren't given here. A pair of members is compared in the methods that have both. The methods disagree on it if two put it in opposite orders, each by more than any stated margin, and it's otherwise too close to tell if one is within that margin. Signs are counted likewise. A percentage is null where the mean size is within the margin. Agreement between methods doesn't show that they're right.", "quantities": [{"quantity": "the barrier from the start, in eV", "methods_and_checks": [{"for": ["F"], "about": "Plane-wave PAW DFT, with waves that fade out about a cutoff of 510 eV and end at 561, the one k-point (¼, ¼, ¼) and 0.01 eV of Gaussian smearing. A learned potential proposed each route, and r²SCAN and HSE06 each relaxed its ends and its elastic band, unless a member's note says otherwise. The other hybrids are single points on HSE06's path, and the other functionals on r²SCAN's. Each member has its own lowest route, so the partner atoms can differ, as well as what the series changes. A route has a start and an end. Each is this route's own local minimum, with the reactants or the products side by side, and their lowest form can lie well under it. A site alone was relaxed once from the clean stack's structure, with no search for lower forms. Against 10 measured activation energies of H₂'s reaction with dangling bonds and of the H's loss, with zero-point terms, HSE06 was 0.35 eV off on average (16% of their size). That missed our marks, but beat predicting no change between like cases. The others' mean misses were: HISS 0.36 eV (17%), r²SCAN 0.39 eV (18%). At the Si and Ge of a channel, its barriers counted from H₂ in the gas were on average 0.33 eV too low (21%), and its energies to free an H atom 0.48 eV too high (18%). Some of the measured barriers count from H₂ dissolved in the oxide, which could move that first error by 0.1 eV (6%) either way. Those are all in Si, SiGe, SiC or SiO₂, and no other material's, passivant's or step's energy was checked."}, {"for": ["H"], "about": "Plane-wave PAW DFT, with waves that fade out about a cutoff of 510 eV and end at 561, the one k-point (¼, ¼, ¼) and 0.01 eV of Gaussian smearing. A learned potential proposed each route, and r²SCAN and HSE06 each relaxed its ends and its elastic band, unless a member's note says otherwise. The other hybrids are single points on HSE06's path, and the other functionals on r²SCAN's. Each member has its own lowest route, so the partner atoms can differ, as well as what the series changes. A route has a start and an end. Each is this route's own local minimum, with the reactants or the products side by side, and their lowest form can lie well under it. Against 10 measured activation energies of H₂'s reaction with dangling bonds and of the H's loss, with zero-point terms, HSE06 was 0.35 eV off on average (16% of their size). That missed our marks, but beat predicting no change between like cases. The others' mean misses were: HISS 0.36 eV (17%), r²SCAN 0.39 eV (18%). At the Si and Ge of a channel, its barriers counted from H₂ in the gas were on average 0.33 eV too low (21%), and its energies to free an H atom 0.48 eV too high (18%). Some of the measured barriers count from H₂ dissolved in the oxide, which could move that first error by 0.1 eV (6%) either way. Those are all in Si, SiGe, SiC or SiO₂, and no other material's, passivant's or step's energy was checked."}], "members": [{"member": "F", "HSE06": 1.64, "HISS": 1.75, "r²SCAN": 1.6, "r²SCAN+rVV10": 1.59, "RPBE": 1.45}, {"member": "H", "HSE06": 1.67, "HISS": 1.82, "r²SCAN": 1.56, "r²SCAN+rVV10": 1.54, "RPBE": 1.51}], "agreement": {"margin": 0.05, "all methods": {"on_each_member's_sign": {"agree": 2, "disagree": 0}, "on_each_pair's_order": {"agree": 0, "disagree": 0, "too_close_to_tell": 1}}, "HISS against HSE06": {"on_each_member's_sign": {"agree": 2, "disagree": 0}, "on_each_pair's_order": {"agree": 0, "disagree": 0, "too_close_to_tell": 1}, "mean_difference": 0.13, "mean_absolute_difference_as_percent_of_the_mean_size": 7.9, "mean_absolute_difference_in_changes_between_members_as_percent_of_their_mean_size": null}, "r²SCAN against HSE06": {"on_each_member's_sign": {"agree": 2, "disagree": 0}, "on_each_pair's_order": {"agree": 0, "disagree": 0, "too_close_to_tell": 1}, "mean_difference": -0.075, "mean_absolute_difference_as_percent_of_the_mean_size": 4.5, "mean_absolute_difference_in_changes_between_members_as_percent_of_their_mean_size": null}, "r²SCAN+rVV10 against HSE06": {"on_each_member's_sign": {"agree": 2, "disagree": 0}, "on_each_pair's_order": {"agree": 0, "disagree": 0, "too_close_to_tell": 1}, "mean_difference": -0.09, "mean_absolute_difference_as_percent_of_the_mean_size": 5.4, "mean_absolute_difference_in_changes_between_members_as_percent_of_their_mean_size": null}, "RPBE against HSE06": {"on_each_member's_sign": {"agree": 2, "disagree": 0}, "on_each_pair's_order": {"agree": 0, "disagree": 0, "too_close_to_tell": 1}, "mean_difference": -0.175, "mean_absolute_difference_as_percent_of_the_mean_size": 10.6, "mean_absolute_difference_in_changes_between_members_as_percent_of_their_mean_size": null}}}, {"quantity": "the reverse barrier, in eV", "methods_and_checks": [{"for": ["F"], "about": "Plane-wave PAW DFT, with waves that fade out about a cutoff of 510 eV and end at 561, the one k-point (¼, ¼, ¼) and 0.01 eV of Gaussian smearing. A learned potential proposed each route, and r²SCAN and HSE06 each relaxed its ends and its elastic band, unless a member's note says otherwise. The other hybrids are single points on HSE06's path, and the other functionals on r²SCAN's. Each member has its own lowest route, so the partner atoms can differ, as well as what the series changes. A route has a start and an end. Each is this route's own local minimum, with the reactants or the products side by side, and their lowest form can lie well under it. A site alone was relaxed once from the clean stack's structure, with no search for lower forms. Against 10 measured activation energies of H₂'s reaction with dangling bonds and of the H's loss, with zero-point terms, HSE06 was 0.35 eV off on average (16% of their size). That missed our marks, but beat predicting no change between like cases. The others' mean misses were: HISS 0.36 eV (17%), r²SCAN 0.39 eV (18%). At the Si and Ge of a channel, its barriers counted from H₂ in the gas were on average 0.33 eV too low (21%), and its energies to free an H atom 0.48 eV too high (18%). Some of the measured barriers count from H₂ dissolved in the oxide, which could move that first error by 0.1 eV (6%) either way. Those are all in Si, SiGe, SiC or SiO₂, and no other material's, passivant's or step's energy was checked."}, {"for": ["H"], "about": "Plane-wave PAW DFT, with waves that fade out about a cutoff of 510 eV and end at 561, the one k-point (¼, ¼, ¼) and 0.01 eV of Gaussian smearing. A learned potential proposed each route, and r²SCAN and HSE06 each relaxed its ends and its elastic band, unless a member's note says otherwise. The other hybrids are single points on HSE06's path, and the other functionals on r²SCAN's. Each member has its own lowest route, so the partner atoms can differ, as well as what the series changes. A route has a start and an end. Each is this route's own local minimum, with the reactants or the products side by side, and their lowest form can lie well under it. Against 10 measured activation energies of H₂'s reaction with dangling bonds and of the H's loss, with zero-point terms, HSE06 was 0.35 eV off on average (16% of their size). That missed our marks, but beat predicting no change between like cases. The others' mean misses were: HISS 0.36 eV (17%), r²SCAN 0.39 eV (18%). At the Si and Ge of a channel, its barriers counted from H₂ in the gas were on average 0.33 eV too low (21%), and its energies to free an H atom 0.48 eV too high (18%). Some of the measured barriers count from H₂ dissolved in the oxide, which could move that first error by 0.1 eV (6%) either way. Those are all in Si, SiGe, SiC or SiO₂, and no other material's, passivant's or step's energy was checked."}], "members": [{"member": "F", "HSE06": 1.34, "HISS": 1.42, "r²SCAN": 1.33, "r²SCAN+rVV10": 1.33, "RPBE": 1.24}, {"member": "H", "HSE06": 1.73, "HISS": 1.94, "r²SCAN": 1.72, "r²SCAN+rVV10": 1.71, "RPBE": 1.54}], "agreement": {"margin": 0.05, "all methods": {"on_each_member's_sign": {"agree": 2, "disagree": 0}, "on_each_pair's_order": {"agree": 1, "disagree": 0}}, "HISS against HSE06": {"on_each_member's_sign": {"agree": 2, "disagree": 0}, "on_each_pair's_order": {"agree": 1, "disagree": 0}, "mean_difference": 0.145, "mean_absolute_difference_as_percent_of_the_mean_size": 9.4, "mean_absolute_difference_in_changes_between_members_as_percent_of_their_mean_size": 33.3}, "r²SCAN against HSE06": {"on_each_member's_sign": {"agree": 2, "disagree": 0}, "on_each_pair's_order": {"agree": 1, "disagree": 0}, "mean_difference": -0.01, "mean_absolute_difference_as_percent_of_the_mean_size": 0.7, "mean_absolute_difference_in_changes_between_members_as_percent_of_their_mean_size": 0.0}, "r²SCAN+rVV10 against HSE06": {"on_each_member's_sign": {"agree": 2, "disagree": 0}, "on_each_pair's_order": {"agree": 1, "disagree": 0}, "mean_difference": -0.015, "mean_absolute_difference_as_percent_of_the_mean_size": 1.0, "mean_absolute_difference_in_changes_between_members_as_percent_of_their_mean_size": 2.6}, "RPBE against HSE06": {"on_each_member's_sign": {"agree": 2, "disagree": 0}, "on_each_pair's_order": {"agree": 1, "disagree": 0}, "mean_difference": -0.145, "mean_absolute_difference_as_percent_of_the_mean_size": 9.4, "mean_absolute_difference_in_changes_between_members_as_percent_of_their_mean_size": 23.1}}}, {"quantity": "the reaction energy, in eV", "methods_and_checks": [{"for": ["F"], "about": "Plane-wave PAW DFT, with waves that fade out about a cutoff of 510 eV and end at 561, the one k-point (¼, ¼, ¼) and 0.01 eV of Gaussian smearing. A learned potential proposed each route, and r²SCAN and HSE06 each relaxed its ends and its elastic band, unless a member's note says otherwise. The other hybrids are single points on HSE06's path, and the other functionals on r²SCAN's. Each member has its own lowest route, so the partner atoms can differ, as well as what the series changes. A route has a start and an end. Each is this route's own local minimum, with the reactants or the products side by side, and their lowest form can lie well under it. A site alone was relaxed once from the clean stack's structure, with no search for lower forms. Against 10 measured activation energies of H₂'s reaction with dangling bonds and of the H's loss, with zero-point terms, HSE06 was 0.35 eV off on average (16% of their size). That missed our marks, but beat predicting no change between like cases. The others' mean misses were: HISS 0.36 eV (17%), r²SCAN 0.39 eV (18%). At the Si and Ge of a channel, its barriers counted from H₂ in the gas were on average 0.33 eV too low (21%), and its energies to free an H atom 0.48 eV too high (18%). Some of the measured barriers count from H₂ dissolved in the oxide, which could move that first error by 0.1 eV (6%) either way. Those are all in Si, SiGe, SiC or SiO₂, and no other material's, passivant's or step's energy was checked."}, {"for": ["H"], "about": "Plane-wave PAW DFT, with waves that fade out about a cutoff of 510 eV and end at 561, the one k-point (¼, ¼, ¼) and 0.01 eV of Gaussian smearing. A learned potential proposed each route, and r²SCAN and HSE06 each relaxed its ends and its elastic band, unless a member's note says otherwise. The other hybrids are single points on HSE06's path, and the other functionals on r²SCAN's. Each member has its own lowest route, so the partner atoms can differ, as well as what the series changes. A route has a start and an end. Each is this route's own local minimum, with the reactants or the products side by side, and their lowest form can lie well under it. Against 10 measured activation energies of H₂'s reaction with dangling bonds and of the H's loss, with zero-point terms, HSE06 was 0.35 eV off on average (16% of their size). That missed our marks, but beat predicting no change between like cases. The others' mean misses were: HISS 0.36 eV (17%), r²SCAN 0.39 eV (18%). At the Si and Ge of a channel, its barriers counted from H₂ in the gas were on average 0.33 eV too low (21%), and its energies to free an H atom 0.48 eV too high (18%). Some of the measured barriers count from H₂ dissolved in the oxide, which could move that first error by 0.1 eV (6%) either way. Those are all in Si, SiGe, SiC or SiO₂, and no other material's, passivant's or step's energy was checked."}], "members": [{"member": "F", "HSE06": 0.29, "HISS": 0.33, "r²SCAN": 0.27, "r²SCAN+rVV10": 0.26, "RPBE": 0.21}, {"member": "H", "HSE06": -0.06, "HISS": -0.12, "r²SCAN": -0.17, "r²SCAN+rVV10": -0.17, "RPBE": -0.03}], "agreement": {"margin": 0.05, "all methods": {"on_each_member's_sign": {"agree": 1, "disagree": 0, "too_close_to_tell": 1}, "on_each_pair's_order": {"agree": 1, "disagree": 0}}, "HISS against HSE06": {"on_each_member's_sign": {"agree": 2, "disagree": 0}, "on_each_pair's_order": {"agree": 1, "disagree": 0}, "mean_difference": -0.01, "mean_absolute_difference_as_percent_of_the_mean_size": 28.6, "mean_absolute_difference_in_changes_between_members_as_percent_of_their_mean_size": 28.6}, "r²SCAN against HSE06": {"on_each_member's_sign": {"agree": 2, "disagree": 0}, "on_each_pair's_order": {"agree": 1, "disagree": 0}, "mean_difference": -0.065, "mean_absolute_difference_as_percent_of_the_mean_size": 37.1, "mean_absolute_difference_in_changes_between_members_as_percent_of_their_mean_size": 25.7}, "r²SCAN+rVV10 against HSE06": {"on_each_member's_sign": {"agree": 2, "disagree": 0}, "on_each_pair's_order": {"agree": 1, "disagree": 0}, "mean_difference": -0.07, "mean_absolute_difference_as_percent_of_the_mean_size": 40.0, "mean_absolute_difference_in_changes_between_members_as_percent_of_their_mean_size": 22.9}, "RPBE against HSE06": {"on_each_member's_sign": {"agree": 1, "disagree": 0, "too_close_to_tell": 1}, "on_each_pair's_order": {"agree": 1, "disagree": 0}, "mean_difference": -0.025, "mean_absolute_difference_as_percent_of_the_mean_size": 31.4, "mean_absolute_difference_in_changes_between_members_as_percent_of_their_mean_size": 31.4}}}, {"quantity": "the top's height over the separated reactants, with the site neutral, any molecule in the gas and any carrier at the band edge of Si₀.₇₅Ge₀.₂₅, in eV", "methods_and_checks": [{"for": ["F"], "about": "Plane-wave PAW DFT, with waves that fade out about a cutoff of 510 eV and end at 561, the one k-point (¼, ¼, ¼) and 0.01 eV of Gaussian smearing. A learned potential proposed each route, and r²SCAN and HSE06 each relaxed its ends and its elastic band, unless a member's note says otherwise. The other hybrids are single points on HSE06's path, and the other functionals on r²SCAN's. Each member has its own lowest route, so the partner atoms can differ, as well as what the series changes. A route has a start and an end. Each is this route's own local minimum, with the reactants or the products side by side, and their lowest form can lie well under it. A site alone was relaxed once from the clean stack's structure, with no search for lower forms. Against 10 measured activation energies of H₂'s reaction with dangling bonds and of the H's loss, with zero-point terms, HSE06 was 0.35 eV off on average (16% of their size). That missed our marks, but beat predicting no change between like cases. The others' mean misses were: HISS 0.36 eV (17%), r²SCAN 0.39 eV (18%). At the Si and Ge of a channel, its barriers counted from H₂ in the gas were on average 0.33 eV too low (21%), and its energies to free an H atom 0.48 eV too high (18%). Some of the measured barriers count from H₂ dissolved in the oxide, which could move that first error by 0.1 eV (6%) either way. Those are all in Si, SiGe, SiC or SiO₂, and no other material's, passivant's or step's energy was checked."}, {"for": ["H"], "about": "Plane-wave PAW DFT, with waves that fade out about a cutoff of 510 eV and end at 561, the one k-point (¼, ¼, ¼) and 0.01 eV of Gaussian smearing. A learned potential proposed each route, and r²SCAN and HSE06 each relaxed its ends and its elastic band, unless a member's note says otherwise. The other hybrids are single points on HSE06's path, and the other functionals on r²SCAN's. Each member has its own lowest route, so the partner atoms can differ, as well as what the series changes. A route has a start and an end. Each is this route's own local minimum, with the reactants or the products side by side, and their lowest form can lie well under it. Against 10 measured activation energies of H₂'s reaction with dangling bonds and of the H's loss, with zero-point terms, HSE06 was 0.35 eV off on average (16% of their size). That missed our marks, but beat predicting no change between like cases. The others' mean misses were: HISS 0.36 eV (17%), r²SCAN 0.39 eV (18%). At the Si and Ge of a channel, its barriers counted from H₂ in the gas were on average 0.33 eV too low (21%), and its energies to free an H atom 0.48 eV too high (18%). Some of the measured barriers count from H₂ dissolved in the oxide, which could move that first error by 0.1 eV (6%) either way. Those are all in Si, SiGe, SiC or SiO₂, and no other material's, passivant's or step's energy was checked."}], "members": [{"member": "F", "HSE06": 2.09, "HISS": 2.11, "r²SCAN": 1.83, "r²SCAN+rVV10": 1.6, "RPBE": 2.51}, {"member": "H", "HSE06": 2.11, "HISS": 2.21, "r²SCAN": 1.79, "r²SCAN+rVV10": 1.56, "RPBE": 2.42}], "agreement": {"margin": 0.05, "all methods": {"on_each_member's_sign": {"agree": 2, "disagree": 0}, "on_each_pair's_order": {"agree": 0, "disagree": 1}}, "HISS against HSE06": {"on_each_member's_sign": {"agree": 2, "disagree": 0}, "on_each_pair's_order": {"agree": 0, "disagree": 0, "too_close_to_tell": 1}, "mean_difference": 0.06, "mean_absolute_difference_as_percent_of_the_mean_size": 2.9, "mean_absolute_difference_in_changes_between_members_as_percent_of_their_mean_size": null}, "r²SCAN against HSE06": {"on_each_member's_sign": {"agree": 2, "disagree": 0}, "on_each_pair's_order": {"agree": 0, "disagree": 0, "too_close_to_tell": 1}, "mean_difference": -0.29, "mean_absolute_difference_as_percent_of_the_mean_size": 13.8, "mean_absolute_difference_in_changes_between_members_as_percent_of_their_mean_size": null}, "r²SCAN+rVV10 against HSE06": {"on_each_member's_sign": {"agree": 2, "disagree": 0}, "on_each_pair's_order": {"agree": 0, "disagree": 0, "too_close_to_tell": 1}, "mean_difference": -0.52, "mean_absolute_difference_as_percent_of_the_mean_size": 24.8, "mean_absolute_difference_in_changes_between_members_as_percent_of_their_mean_size": null}, "RPBE against HSE06": {"on_each_member's_sign": {"agree": 2, "disagree": 0}, "on_each_pair's_order": {"agree": 0, "disagree": 0, "too_close_to_tell": 1}, "mean_difference": 0.365, "mean_absolute_difference_as_percent_of_the_mean_size": 17.4, "mean_absolute_difference_in_changes_between_members_as_percent_of_their_mean_size": null}}}]}